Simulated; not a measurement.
{"formula": "CsLiSrCl4", "space_group": "P2_1/m", "property": "orbital make-up of the electronic states", "method": {"name": "r²SCAN+rVV10, with Löwdin's projections of the states", "program": "our DFT code", "known_error": "In our tests on 61 crystals, our DFT code and VASP agreed within 0.05 eV on a centre and 1 point on a share nine times in ten, but another choice of orbitals often changes a share by 10 to 60% of itself, and typically moves a centre by 0.1 eV, or by 0.3 for an early metal's d and 0.7 for a metal's p."}, "notes": ["Our DFT code projects the states on free atoms' orbitals, made orthogonal by Löwdin's method, and our own script averages over energy, so counts and shares are approximate.", "A shell's centre is the mean energy of the middle 80% of its filled states, over all its element's atoms, and its marks are the means around their 10% and 90% points. Its count includes its share of the bonds, so a formally empty shell has one too.", "Energies are from the valence-band top, and states are counted down to −17 eV. A shell may have gaps between its marks, so its centre is a mean and needn't be a level. Weight in a distant band can pull a mark far out, and the centre too.", "The shares of the highest filled and the lowest empty state are means over any states that are degenerate with them. Those within 0.3 eV can differ, since a flatter band nearby can outweigh that state.", "The empty d shell of Sr is projected on for the shares, and not for the counts.", "The empty d shell of Cs isn't projected on, so the other atoms' shares take in part of that weight.", "The d shell of Sr is wide enough to take in part of the neighbours' states, so its weight in the filled states can be too high.", "These states are calculated without spin–orbit coupling, which would split Cs 5p.", "The remaining notes are on the crystal's structure and ground state.", "The gap of a halide in r²SCAN+rVV10 is typically 25 to 35% too narrow, by our tests."], "caution": "Some of these results are doubtful; see the notes after them.", "values": {"filled_shells": {"Cs 5p": {"electrons_per_atom": 6.0, "centre_eV": -6.0, "lower_mark_eV": -6.1, "upper_mark_eV": -5.8}, "Cl 3p": {"electrons_per_atom": 5.8, "centre_eV": -1.08, "lower_mark_eV": -1.9, "upper_mark_eV": -0.4}}, "shares_within_0.3_eV_of_the_valence_band_top_percent": {"Cl 3p": 98, "Sr 4d": 1, "the rest": 1}, "shares_within_0.3_eV_of_the_conduction_band_bottom_percent": {"Sr 4d": 16, "Cl 3p": 2, "the rest": 82}, "shares_of_the_highest_filled_state_percent": {"Cl 3p": 98, "Sr 4d": 1, "the rest": 1}, "shares_of_the_lowest_empty_state_percent": {"Sr 4d": 9, "Cl 3p": 1, "the rest": 90}}, "structure": {"cell": {"a": 6.636, "b": 6.883, "c": 9.343, "beta": 110.74}, "sites": [["Cs", "2e", 0.2382, 0.25, 0.4377], ["Li", "2e", 0.7099, 0.25, 0.8154], ["Sr", "2e", 0.2731, 0.25, 0.95], ["Cl", "2e", 0.9059, 0.25, 0.6584], ["Cl", "2e", 0.9265, 0.25, 0.0679], ["Cl", "4f", 0.4753, -0.005, 0.7878]], "relaxed_in": "r²SCAN+rVV10", "starting_structure": "a calculated one from the Alexandria database"}, "ground_state": {"method": "r²SCAN+rVV10", "program": "our DFT code", "energy_above_hull_meV_per_atom": 28, "magnetic_order": "none"}, "notes_on_the_results": {"notes": ["The highest energy at which Cs 5p holds most of the states is −5.88 eV, and the next band begins 3.35 eV above that.", "The rest of the states lies in shells that aren't named, such as most elements' outer s, or in no orbital, as between the atoms. At the conduction-band bottom it is so large that the named shells are a poor description. Most metals' empty p shells aren't projected on, so their neighbours' counts and shares take in part of that weight."]}, "run_times": {"this_property": ["Our DFT code, r²SCAN+rVV10 single point with density of states, 2 runs (14 atoms, 48 k-points, 504-point k-mesh for the density of states): 52 to 59 s each on 16 vCPUs (Intel Xeon).", "Of these, the runs added for the analysis of the shells (methods run: r²SCAN+rVV10) used 16 vCPU-minutes.", "Of these, the runs added for the analysis of the band edges (methods run: r²SCAN+rVV10) used 14 vCPU-minutes.", "A calculation may also rest on runs that weren't added for it."]}}